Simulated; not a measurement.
{"fragment": "Zn", "formula": "Zn", "face": "Ni(111)", "about": "Part of a network of reactions for the thermal atomic layer deposition of Ni on itself. The slab was cut from the crystal at rev-vdW-DF2's lattice (a = 3.497 Å), and is 6.1 Å thick, with its lowest 50% of atoms held. It's a magnet in rev-vdW-DF2, with up to 0.7 μB on an atom, and the learned potentials that proposed its structures take no spin. In rev-vdW-DF2's tests of this slab with Cl, CO and an adatom, a finer k-mesh than the energies' moved an energy of adsorption by up to 0.01 eV (0.8%), a wider cell (where the site was the same) by 0.007 eV (0.4%), and more held layers by 0.01 eV (0.6%), where the percentages are of those energies' mean size. r²SCAN+rVV10 makes the clean slab a stronger magnet than rev-vdW-DF2 does (0.81 μB an atom against 0.65), and can stand apart on it: counted from CH₄ and H₂, it puts a C atom 0.48 eV higher, against at most 0.13 on the pure metals without spin.", "method": "Plane-wave PAW DFT. rev-vdW-DF2 made the structures and vibrations, from starts that learned potentials proposed, and r²SCAN+rVV10, optB88-vdW and RPBE are single points on those structures. optB88-vdW is close kin to rev-vdW-DF2, so their agreement shows little, and RPBE has no dispersion, so it binds large fragments too weakly. A star marks what is adsorbed. Each fragment is alone in its cell on a clean face, where a film that grows is crowded and rough. Energies are electronic, with no zero-point energy unless they say so. The slab is Ni64, with its lowest 32 atoms held, in a cell of 0.85 nm² by 20 Å, with a dipole correction. Its k-mesh is 2×2 shifted for structures and 3×3 shifted for energies, which are extrapolated from a Gaussian smearing of 0.2 eV. Each energy had a search for lower electronic states. rev-vdW-DF2's also tested for a magnet, and the other methods have spin only where it found one. Free molecules and solids were relaxed in rev-vdW-DF2 too, in cells and meshes of their own, and each method has one cutoff for them and the slab. Atoms count as bonded within 1.22 times the sum of their covalent radii plus 0.1 Å, and hollows of different stacking aren't told apart. Wavenumbers are with the slab held still, so by the reduced mass the stretch of a bond to one of its atoms is too low, by up to about half where that atom is much the lighter.", "search": "The learned potential PET-MAD relaxed 32 starts, which were made by docking it at random sites. Another learned potential relaxed 48 more starts. DFT relaxed 3 of the proposed structures.", "known_errors": ["Against 9 binding energies of H, O and small molecules on Ru, Rh and Ir, derived from measurements, the mean absolute error was 0.33 eV (29% of the mean size) in rev-vdW-DF2, 0.49 (43%) in r²SCAN+rVV10, 0.33 (29%) in optB88-vdW and 0.29 (25%) in RPBE. In rev-vdW-DF2, all of them were too strong. RPBE's error is mostly that of NH₃ and two alkanes, which it binds too weakly or not at all. In rev-vdW-DF2, 7 differences between them of over 0.2 eV (0.61 on average) were 25% off, and 100% had the right sign. So rev-vdW-DF2 missed our pass mark (0.2 eV and 25%, with differences under 50% off and 85% right in sign). Trends between faces are barely tested. No measured case had a halogen, a precursor or a large ligand, or was on Mo or a compound.", "A random 75 early fragments were searched again, about three times as hard and from another seed. In rev-vdW-DF2 that found a state over 0.1 eV lower (3% of a mean formation energy) in 6 of them, by at most 0.8 eV. The larger ones among them had had about 50 to 65 starts on PET-MAD, where later ones have 112."], "adsorption_energy_eV": {"reaction": "Zn(g) → Zn*", "rev-vdW-DF2": -1.52, "r²SCAN+rVV10": -1.83, "optB88-vdW": -1.49, "RPBE": -1.06, "range": "0.77 eV, 52% of their mean size (0.34 eV without RPBE)", "signs": "agree"}, "formation_energy_eV": {"reaction": "Zn(solid) → Zn*", "rev-vdW-DF2": -0.41, "r²SCAN+rVV10": -0.15, "optB88-vdW": -0.43, "RPBE": -0.34, "range": "0.28 eV, 84% of their mean size (0.28 eV without RPBE)", "signs": "agree"}, "desorption": {"about": "Whole, by detailed balance with an ideal gas, assuming that every collision sticks with no barrier, on 15 sites a nm². It may react sooner. The adsorbate's atoms vibrate harmonically on a rigid slab, with imaginary modes and those under 50 cm⁻¹ raised to that, which understates the entropy of what is loosely bound.", "°C": [200, 300, 400], "rev-vdW-DF2_zero_point_change_on_adsorbing_eV": 0.02, "free_energy_of_adsorption_at_10_Pa_eV": {"rev-vdW-DF2": [-0.56, -0.36, -0.16], "r²SCAN+rVV10": [-0.87, -0.67, -0.47], "optB88-vdW": [-0.53, -0.33, -0.14], "RPBE": [-0.11, 0.09, 0.29]}, "log10_rate_constant_per_s": {"rev-vdW-DF2": [-1.9, 0.8, 2.7], "r²SCAN+rVV10": [-5.2, -1.9, 0.4], "optB88-vdW": [-1.6, 1.0, 2.9], "RPBE": [2.9, 4.8, 6.1], "range": [8.1, 6.7, 5.7], "range_without_RPBE": [3.6, 2.9, 2.5]}}, "in_rev-vdW-DF2": {"bonded": "Zn to 3 Ni", "bonds_to_the_slab_Å": {"Zn1–Ni(s)": [2.41, 2.41, 2.41]}, "bader_charge_e": 0.24, "work_function_eV": {"clean": 5.33, "with_it": 4.83}, "d_band_centre_of_the_bonded_atoms_when_clean_eV": -1.46, "moment_of_the_cell_μB": {"clean": 41.45, "with_it": 41.01}, "largest_move_of_a_slab_atom_Å": 0.03, "wavenumbers_cm-1": "71 71 166", "structure_Å": "Zn1 0.00 0.00 1.93; Ni(s) -1.26 -0.73 0.01; Ni(s) 0.00 1.46 0.00; Ni(s) 1.26 -0.73 0.00"}, "run_times": ["a search for a fragment's poses with the learned potential PET-MAD (65 atoms): 36 s on 16 vCPUs (AMD EPYC).", "relaxations with a learned potential, and not DFT (65 atoms): 4 s on one shared H100.", "rev-vdW-DF2 relaxation of a slab, 4 runs (64 to 65 atoms): 78 to 225 s each on 16 vCPUs (AMD EPYC, Intel Xeon).", "rev-vdW-DF2 single point on a slab, with a search for lower electronic states, 3 runs (64 to 65 atoms): 79 to 279 s each on 16 vCPUs (AMD EPYC, Intel Xeon).", "r²SCAN+rVV10 single point on a slab, with a search for lower electronic states, 2 runs (64 to 65 atoms): 303 to 840 s each on 16 vCPUs (AMD EPYC, Intel Xeon).", "optB88-vdW single point on a slab, with a search for lower electronic states, 2 runs (64 to 65 atoms): 140 to 202 s each on 16 vCPUs (AMD EPYC, Intel Xeon).", "RPBE single point on a slab, with a search for lower electronic states, 2 runs (64 to 65 atoms): 141 to 173 s each on 16 vCPUs (Intel Xeon).", "rev-vdW-DF2 force constants of an adsorbate by finite differences in the DFT code (65 atoms): 122 s on 16 vCPUs (AMD EPYC)."]}